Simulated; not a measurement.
{"step": "AlCpCl* → AlCl* + (Cp)*", "abbreviations": {"Cp": "cyclopentadienyl, C5H5"}, "face": "γ-TiAl(110)", "about": "Part of a network of reactions for the thermal atomic layer deposition of TiAl on itself. The slab was cut from the crystal at rev-vdW-DF2's lattice (a = 2.808, c = 4.064 Å), and is 8.4 Å thick, with its lowest 57% of atoms held and Al outermost. Its indices are those of the usual four-atom cell, whose a is √2 times that one. In rev-vdW-DF2 it had the lowest surface energy, by only 1 to 3%, of 8 endings of 5 low-index faces that aren't polar, each in its smallest cell, at chemical potentials midway between those of the film's equilibria with its two neighbouring solids. In rev-vdW-DF2's tests of this slab with Cl, CO and an adatom, a finer k-mesh than the energies' moved an energy of adsorption by up to 0.02 eV (1.3%), a wider cell (where the site was the same) by 0.02 eV (1.4%), and more held layers by 0.09 eV (6.0%), where the percentages are of those energies' mean size. The film is taken to be this form of the crystal, though it may grow in another, or be amorphous. The clean slab has no moment in rev-vdW-DF2, but r²SCAN+rVV10 has a magnetic state that is 5 meV an atom lower, which isn't used.", "method": "Plane-wave PAW DFT in our DFT code. rev-vdW-DF2 made the structures and vibrations, from starts that learned potentials proposed, and r²SCAN+rVV10, optB88-vdW and RPBE are single points on those structures. optB88-vdW is close kin to rev-vdW-DF2, so their agreement shows little, and RPBE has no dispersion, so it binds large fragments too weakly. A star marks what is adsorbed. Each fragment is alone in its cell on a clean face, where a film that grows is crowded and rough. Energies are electronic, with no zero-point energy unless they say so. The slab is Al48Ti36, with its lowest 48 atoms held, in a cell of 1.37 nm² by 25 Å, with a dipole correction. Its k-mesh is 2×2 shifted for structures and 3×3 for energies, which are extrapolated from a Gaussian smearing of 0.2 eV. Each energy had a search for lower electronic states. rev-vdW-DF2's also tested for a magnet, and the other methods have spin only where it found one. Wavenumbers are with the slab held still, so by the reduced mass the stretch of a bond to one of its atoms is too low, by up to about half where that atom is much the lighter. Reactants and products are each at their lowest found, and apart, from runs that aren't among those timed here. Atoms count as bonded within 1.22 times the sum of their covalent radii plus 0.1 Å, and hollows of different stacking aren't told apart.", "search": "The learned potential PET-MAD began 32 scans, and refined the lowest, which it also tried at 24 other places. Another learned potential climbed from 32 copies of the lowest tops. DFT tried 3 of the lowest paths, and a lower one may exist. Moves between sites and conformers are taken to be faster than the step. One calculator jumped between all these structures, which is the likely cause of any warning on its trajectory's energy.", "known_errors": ["Against 15 barriers of small molecules on Ru, Rh, Ir and NiAl, derived from measurements (three are those of functionals that match molecular beams, one of them RPBE), the mean absolute error was 0.41 eV (46% of the mean size) in rev-vdW-DF2, 0.50 (55%) in r²SCAN+rVV10, 0.35 (39%) in optB88-vdW and 0.16 (18%) in RPBE. On average rev-vdW-DF2 put the 7 from the gas 0.56 eV (77%) too low, the 5 splittings on the surface 0.29 eV (31%) too low and the 3 recombinations 0.28 eV (22%) too high. In rev-vdW-DF2, 29 differences between them of over 0.2 eV (0.87 on average) were 58% off, and 86% had the right sign. So rev-vdW-DF2 missed our pass mark (0.2 eV and 25%, with differences under 50% off and 85% right in sign). RPBE met it. Trends between faces are barely tested. No measured case had a halogen, a precursor or a large ligand, or was on Mo or a silicide.", "In all 26 whole reactions that were checked against tabulated enthalpies (of metal halides, carbonyls and RuO₄), all four methods put the way from the gaseous precursor to the film too far uphill, by a mean 1.6 to 1.9 eV a molecule (47% to 57% of the mean size). Their spread doesn't show this error, and how it's shared among the steps is unknown.", "A random 162 steps were searched again on PET-MAD alone, about three times as hard and from another seed. In rev-vdW-DF2 its top was over 0.1 eV lower (about 14% of a typical barrier) in 24, and that much higher in 11. Only 10 of the lower ones were converged saddles that lead to the products, and those were at most 0.5 eV lower.", "As a test of the program alone, VASP made r²SCAN+rVV10 single points on the same structures for 1099 steps of smaller fragments without spin. Its barriers differed from our DFT code's by a mean 0.004 eV (0.6% of their mean size), and by at most 0.03."], "outcome": "The top is a saddle that was converged on DFT's forces, with a negative curvature along its mode. DFT relaxations from its two sides gave the structures before and after it. Those could stop at 0.05 eV/Å, so either may be a shelf and no true minimum.", "top_above_the_reactants_eV": {"rev-vdW-DF2": 0.42, "r²SCAN+rVV10": 0.44, "optB88-vdW": 0.41, "RPBE": 0.42, "range": "0.03 eV, 7% of their mean size (0.03 eV without RPBE)"}, "reaction_energy_eV": {"rev-vdW-DF2": 0.26, "r²SCAN+rVV10": 0.29, "optB88-vdW": 0.24, "RPBE": 0.15, "range": "0.14 eV, 60% of their mean size (0.05 eV without RPBE)", "signs": "agree"}, "rates": {"about": "By transition-state theory, at kT/h over the highest in free energy of the top and the two sides, with no tunnelling, diffusion or count of equivalent paths. Where two fragments meet, a constant is per site, and is to be multiplied by both coverages. The adsorbate's atoms vibrate harmonically on a rigid slab, with imaginary modes and those under 50 cm⁻¹ raised to that, which understates the entropy of what is loosely bound.", "°C": [200, 300, 400], "forward": {"rev-vdW-DF2_zero_point_change_to_the_top_eV": -0.02, "rev-vdW-DF2_prefactor_over_the_top_at_300_°C_per_s": "3.9e+12", "log10_rate_constant_per_s": {"rev-vdW-DF2": [8.4, 9.1, 9.7], "r²SCAN+rVV10": [8.1, 8.9, 9.5], "optB88-vdW": [8.4, 9.2, 9.7], "RPBE": [8.3, 9.1, 9.6], "range": [0.3, 0.3, 0.2], "range_without_RPBE": [0.3, 0.3, 0.2]}}, "backward": {"rev-vdW-DF2_zero_point_change_to_the_top_eV": -0.01, "rev-vdW-DF2_prefactor_over_the_top_at_300_°C_per_s": "7.7e+11", "log10_rate_constant_per_s": {"rev-vdW-DF2": [10.3, 10.6, 10.8], "r²SCAN+rVV10": [10.3, 10.6, 10.8], "optB88-vdW": [10.2, 10.5, 10.7], "RPBE": [9.1, 9.6, 9.9], "range": [1.2, 1.0, 0.9], "range_without_RPBE": [0.1, 0.1, 0.1]}}}, "in_rev-vdW-DF2": {"apart": {"AlCpCl*": "Al to 4 Al and 1 Ti; Cl to 1 Al", "AlCl*": "Al to 4 Al and 1 Ti", "(Cp)*": "C to 1 Al (×2)"}, "along_the_path": {"before": {"eV_against_the_top_on_the_structures_mesh": -0.42, "parting_Al1–C10_Å": 2.49, "bonded": "Al to 4 Al and 1 Ti; Cl to 1 Al"}, "top": {"eV_against_the_top_on_the_structures_mesh": 0.0, "parting_Al1–C10_Å": 2.6, "bonded": "Al to 4 Al and 1 Ti; C to 1 Al"}, "after": {"eV_against_the_top_on_the_structures_mesh": -0.16, "parting_Al1–C10_Å": 3.67, "bonded": "Al to 4 Al and 2 Ti; C to 1 Al (×3)"}}, "at_the_top": {"bonds_to_the_slab_Å": {"Al1–Ti(s)": [2.59], "Al1–Al(s)": [2.71, 2.74, 3.0, 3.01], "C4–Al(s)": [2.32]}, "own_bonds_Å": {"C2–C4": 1.43, "C4–C6": 1.43, "C6–C8": 1.4, "C2–C10": 1.42, "C8–C10": 1.44, "Al1–Cl12": 2.18}, "bader_charge_e": -0.89, "bader_charges_e": {"Al1": 0.64, "C2": -0.18, "C4": -0.34, "C6": -0.06, "C8": -0.12, "C10": -0.26, "Cl12": -0.82}, "work_function_eV": {"clean": 4.29, "with_it": 4.41}, "d_band_centre_of_the_bonded_atoms_when_clean_eV": 1.13, "largest_move_of_a_slab_atom_Å": 0.21, "wavenumbers_cm-1": "5 40 56 69 101 120 129 162 183 210 221 457 568 578 708 726 760 803 819 844 863 982 999 1041 1053 1100 1234 1332 1339 1399 1415 3080 3094 3121 3134 3138", "structure_Å": "Al1 0.00 0.00 1.25; C2 2.79 -2.02 2.43; H3 3.83 -1.69 2.36; C4 2.35 -3.38 2.40; H5 3.01 -4.24 2.43; C6 0.96 -3.38 2.75; H7 0.33 -4.27 2.82; C8 0.56 -2.07 3.00; H9 -0.42 -1.76 3.37; C10 1.69 -1.21 2.81; H11 1.78 -0.17 3.14; Cl12 -0.74 1.05 3.01; Ti(s) -0.01 0.35 -1.32; Al(s) 2.08 1.76 -0.02; Al(s) -2.11 1.74 -0.01; Al(s) -2.18 -1.07 -0.02; Al(s) 2.22 -1.03 0.08; Al(s) 2.04 -3.82 0.14"}}, "doubts": ["Some of these results are doubtful; see the notes after them."], "notes_on_the_results": {"doubts": ["On a rigid slab the saddle has no imaginary mode, so its lowest one is left out of the rates."]}, "run_times": ["a search for a fragment's poses with the learned potential PET-MAD (96 atoms): 822 s on 16 vCPUs (AMD EPYC).", "a search for a step's saddles with the learned potential PET-MAD (96 atoms): 3,020 s on 16 vCPUs (Intel Xeon).", "rev-vdW-DF2 search for a saddle and its ends in our DFT code, with the learned potential PET-MAD choosing the steps, 2 runs (96 atoms): 777 to 1,307 s each on 16 vCPUs (AMD EPYC, Intel Xeon).", "rev-vdW-DF2 relaxation of a slab in our DFT code (84 atoms): 24 s on 16 vCPUs (AMD EPYC).", "rev-vdW-DF2 single point on a slab in our DFT code, with a search for lower electronic states, 3 runs (84 to 96 atoms): 22 to 285 s each on 16 vCPUs (AMD EPYC).", "r²SCAN+rVV10 single point on a slab in our DFT code, with a search for lower electronic states, 2 runs (84 to 96 atoms): 85 to 120 s each on 16 vCPUs (AMD EPYC).", "optB88-vdW single point on a slab in our DFT code, with a search for lower electronic states, 2 runs (84 to 96 atoms): 35 to 47 s each on 16 vCPUs (AMD EPYC).", "RPBE single point on a slab in our DFT code, with a search for lower electronic states, 2 runs (84 to 96 atoms): 26 to 116 s each on 16 vCPUs (AMD EPYC, Intel Xeon).", "searches for saddles and their ends with a learned potential, and not DFT (96 atoms): 29 s on one shared H100.", "rev-vdW-DF2 force constants of an adsorbate by finite differences in our DFT code, 2 runs (96 atoms): 552 to 1,305 s each on 16 vCPUs (AMD EPYC, Intel Xeon)."]}